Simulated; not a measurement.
{"formula": "ScPd4Sn", "space_group": "C2/m", "property": "relaxed structure and formation energy", "method": {"name": "r²SCAN", "program": "dft", "known_error": "On alloys and other crystals with few anions or none in our tests, it missed measured formation enthalpies by 0.05 eV per atom and volumes by 1.5% on average. Its competing phases and elements may have used any of our builds. Put on one zero, their energies agreed within 0.13 meV per atom in nine of ten, but about one magnetic run in fifty ended in another state."}, "notes": ["The values with spin–orbit coupling rest on a further run, with no atom moved. All the others leave it out.", "The hull is built from a list of measured and predicted phases of these elements, in the same method. Most of those were relaxed by a learned potential and then loosely by DFT, which in a few left the potential's cell as it was.", "In our tests the cohesive energies of 22 transition metals missed by 0.4 eV per atom on average, and a compound carries its elements' errors in proportion.", "The states at the Fermi level are averaged over about 0.1 eV.", "A label such as Pd1 counts that element's sites, in the structure's order.", "The formation energy is relative to hcp Sc (ferromagnetic in r²SCAN, unlike the real metal; the moments lower that metal by about 40 meV per Sc atom), fcc Pd (ferromagnetic in r²SCAN, unlike the real metal; the moments lower that metal by about 10 meV per Pd atom) and grey Sn.", "r²SCAN puts grey tin, the reference for Sn, about 0.1 eV per atom too far below white tin, the metal (against the real difference in Mehl et al., arXiv:2010.07168). So a metal's formation energy can be about 0.1 eV too high for each Sn atom, as our fit to measured intermetallics also finds, with a wide scatter. That changes its energy above the hull only where elemental Sn is a competing phase."], "structure": {"cell": {"a": 4.69, "b": 8.999, "c": 4.735, "beta": 97.8}, "sites": [["Sc", "2a", 0, 0, 0], ["Pd", "4g", 0, 0.3385, 0], ["Pd", "4h", 0, 0.1622, 0.5], ["Sn", "2d", 0, 0.5, 0.5]], "relaxed_in": "r²SCAN", "before_relaxation": {"source": "a calculated one from the Alexandria database", "space_group": "C2/m", "cell": {"a": 4.808, "b": 8.909, "c": 4.841, "beta": 102.79}, "sites": [["Sc", "2a", 0, 0, 0], ["Pd", "4g", 0, 0.3372, 0], ["Pd", "4h", 0, 0.1631, 0.5], ["Sn", "2d", 0, 0.5, 0.5]]}}, "values": {"formation_energy_eV_per_atom": -0.71, "energy_above_hull_meV_per_atom": 49, "cohesive_energy_eV_per_atom": 4.66, "band_gap_eV": 0.0, "states_at_fermi_level_per_eV_per_atom": 0.48, "unenhanced_sommerfeld_coefficient_mJ_per_K2_per_mol_of_atoms": 1.13, "density_g_per_cm3": 9.88, "volume_Å3_per_atom": 16.5, "magnetic_order": "none", "formation_energy_with_spin_orbit_eV_per_atom": -0.704, "band_gap_with_spin_orbit_eV": 0.0, "states_at_fermi_level_with_spin_orbit_per_eV_per_atom": 0.49, "dimensions_of_bonding": 3, "is_polar": false, "nearest_neighbours_Å": {"Pd–Sn": 2.76, "Sc–Pd": 2.76}, "neighbours": {"Sc": "10 Pd (4 at 2.76, 4 at 2.78 and 2 at 3.05 Å) and 2 Sn at 3.10 Å", "Pd1": "3 Sc (2 at 2.76 and 1 at 3.05 Å), 2 Sn at 2.78 Å and 7 Pd at 2.83 to 3.10 Å", "Pd2": "3 Sn (2 at 2.76 and 1 at 3.04 Å), 2 Sc at 2.78 Å and 7 Pd at 2.83 to 3.10 Å", "Sn": "10 Pd (4 at 2.76, 4 at 2.78 and 2 at 3.04 Å) and 2 Sc at 3.10 Å"}, "lowest_mixture_of_other_formulas": [{"formula": "ScPd3", "space_group": "Pm-3m", "share_of_atoms": 0.444, "formation_energy_eV_per_atom": -0.867, "structure_is_from": "the Materials Project"}, {"formula": "Pd2Sn", "space_group": "Pnma", "share_of_atoms": 0.333, "formation_energy_eV_per_atom": -0.528, "structure_is_from": "the Materials Project"}, {"formula": "ScPd2Sn", "space_group": "Fm-3m", "share_of_atoms": 0.222, "formation_energy_eV_per_atom": -0.888, "structure_is_from": "the Materials Project"}], "energy_above_that_mixture_meV_per_atom": 49}, "notes_on_the_results": {"notes": ["DFT reaches this structure both by itself and after a learned potential has taken the relaxation's first steps. No distortion of lower symmetry was looked for, except any that an order of spins or orbitals brings, so the crystal may be unstable against one.", "Another structure of this formula, one built by analogy with a form of ScNi₄Sn, in space group F-43m, lies 208 meV per atom above the crystal.", "No lower state came from starting with parallel or opposed spins."]}, "run_times": {"relaxation_and_ground_state": ["The learned potential PET-MAD, first guess at the structure, which DFT may not use (6 atoms): 9 s on 4 vCPUs (AMD EPYC).", "r²SCAN single point, 8 runs (6 atoms): from 10 s (90 k-points, spin-polarised) to 19 s (972 k-points) on 4 vCPUs (AMD EPYC), summing to 1.7 min.", "r²SCAN single point, 5 runs (12 atoms, 180 k-points, spin-polarised, light settings): 12 to 16 s each on 16 vCPUs (AMD EPYC), summing to 69 s.", "r²SCAN relaxation, 2 runs (6 atoms): 12 s (432 k-points, 6 steps) and 14 s (384 k-points, 9 steps) on 16 vCPUs (AMD EPYC).", "r²SCAN relaxation (6 atoms, 160 k-points, 7 steps): 14 s on 4 vCPUs (AMD EPYC).", "r²SCAN single point with band energies (6 atoms, 525 k-points, bands at 611 k-points): 9 s on 16 vCPUs (AMD EPYC).", "r²SCAN single point with density of states (6 atoms, 192 k-points, 1,536-point k-mesh for the density of states): 9 s on 16 vCPUs (AMD EPYC).", "r²SCAN+SOC single point with density of states (6 atoms, 192 k-points, 1,536-point k-mesh for the density of states): 25 s on 16 vCPUs (AMD EPYC).", "Together these used 45 vCPU-minutes."]}}